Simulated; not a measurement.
{"material": "perovskite BaZrO₃ with 1 Sc for Zr and 1 interstitial H in 8 formula units, in the lowest arrangement found, stress-free", "wanted": "its permittivity, soft modes and gap, as a capacitor's dielectric", "series": ["perovskite BaMO₃ with 1 Sc for M and 1 interstitial H in 8 formula units, in the lowest arrangement found, stress-free: M changes", "perovskite BaZrO₃ with 1 M for Zr and 1 interstitial H in 8 formula units, in the lowest arrangement found, stress-free: M changes", "perovskite BaZrO₃ with 1 Sc for Zr in 8 formula units, made neutral, in the lowest arrangement found, stress-free: what makes it neutral changes", "perovskite AZrO₃ with 1 Sc for Zr and 1 interstitial H in 8 formula units, in the lowest arrangement found, stress-free: A changes"], "method": "Plane-wave PAW DFT in VASP 6.6.1 (a patched build, r10), at 0 K and without spin, in a neutral periodic cell, Ba₈Zr₇ScHO₂₄. It has a cutoff of 600 eV, mostly the GW potentials, a correction for Pulay stress, and 8 k-points, moved a quarter of a step off Γ. The learned potential PET-MAD relaxed all 4 distinct arrangements of the added and missing atoms. It then searched for distortions from 37 shaken starts, and PBEsol relaxed its lowest minimum. Each functional relaxed the atoms and the lattice itself, and went on downhill wherever a vibration at Γ was unstable, alone or with a strain, whose stiffness was taken from the learned potential. So only distortions with this cell's period were tried. Force constants are by central differences: along all 120 directions in PBEsol, and along the soft and polar ones (23 in r²SCAN+rVV10 and 24 in the LDA) in the others, with PBEsol's between the rest. Optical permittivities and Born charges are by perturbation theory, which VASP doesn't have for meta-GGAs. So each permittivity that is labelled r²SCAN+rVV10 has that functional's structure and forces, but PBEsol's optical part and Born charges on that structure. For fields of 1 MV/cm, the atoms are relaxed at fixed strain under the field's forces on their zero-field Born charges, with the symmetry that the field leaves. Gaps are on a finer mesh through Γ. A hybrid's is for the r²SCAN+rVV10 structure, as PBEsol's gap there plus the hybrid's change from it on a coarse mesh. The dielectric-dependent hybrid is PBE0 with its share of exact exchange set to 1 over PBEsol's mean optical permittivity there.", "definitions": "Permittivities are relative and at fixed strain, for one domain with classical ions at 0 K, and have no part from moving walls, hopping defects or carriers. a, b and c are the conventional axes of the ideal perovskite structure, as this cell deforms them. Where it shears them, values along a, b and c are along the three perpendicular directions that lie nearest to them. A mean is a third of the trace. A numerical range is for every force constant being 0.1 eV/Å² stiffer or softer, and a permittivity is given as over a value where a direction that carries a dipole is too flat to resolve. The permittivity between two fields is the change in electric displacement over the change in field, each applied to the relaxed cell. An axis's soft mode is the lowest transverse vibration that gives at least a tenth of the ions' permittivity along it, or else the one that gives most. Where several give about a tenth, a slight change in the forces can change which that is. A negative frequency is an imaginary one. A polar distortion is one that allows a polarisation which the ions on their ideal sites wouldn't, and may be only a dopant's off-centring. Shifts are from the nearest ideal sites, less the anions' mean shift. Their polarisation has no part from the electrons, and includes that of the atoms that move around a dopant or vacancy, which isn't ferroelectricity. Space groups hold within 0.012 Å, and coordinations are Hoppe's effective ones. A cell's framework is the bonds of the cations on Zr's sites, up to 1.3 times each one's mean length. The cell counts as its phase while it keeps most of the ideal framework's bonds, gains few others, and keeps roughly its shape, so it may be tilted, distorted, or rebuilt around a dopant.", "known_errors": ["Against measurements, where the first method is judged by marks that were set beforehand. In these checks alone, a cell with any polar distortion counts as having a 1/ε of 0, since none of the measured crystals is ferroelectric.", "1/ε of zirconates, hafnates, scandates and like perovskites at room temperature, in r²SCAN+rVV10, PBEsol and the LDA: 22 values are off by a mean 10%, 13% and 11%, or with signs −2.5%, −8% and −2.3% (mark 20%). That passes.", "1/ε between undoped oxides or their axes, in r²SCAN+rVV10, PBEsol and the LDA: 20 changes are off by 23%, 24% and 26% of their mean size (mark 50%); the sign is right in 20, 20 and 20 of 20 (mark 80%). That passes. Scored again afterwards, with each polar cell's own permittivity: 20 changes are off by 24%, 26% and 26% of their mean size; the sign is right in 20, 19 and 20 of 20.", "1/ε with doping or alloying, in rutile, perovskites and MgO, where Al in rutile has only a sign, in r²SCAN+rVV10, PBEsol and the LDA: 7 changes are off by 132%, 122% and 136% of their mean size (mark 50%); the sign is right in 8, 5 and 7 of 10 (mark 80%). That misses. Scored again afterwards, with each polar cell's own permittivity: 7 changes are off by 62%, 72% and 63% of their mean size; the sign is right in 8, 6 and 7 of 10.", "The permittivity in a field has no check against measurements for such oxides.", "Undoped oxides' soft modes at room temperature, in r²SCAN+rVV10, PBEsol and the LDA: 11 values are off by a mean 17%, 27% and 15%, or with signs −14%, −27% and −9% (mark 15%). That misses.", "Undoped oxides' lattice constants at room temperature, in r²SCAN+rVV10, PBEsol and the LDA: 12 values are off by a mean 0.2%, 0.3% and 1.2%, or with signs −0.2%, −0.3% and −1.2% (mark 0.5%). That passes.", "Undoped oxides' optical permittivity, which for the first method is PBEsol's on its structure, in r²SCAN+rVV10, PBEsol and the LDA: 7 values are off by a mean 15%, 16% and 15%, or with signs 15%, 16% and 15% (mark 10%). That misses.", "Undoped oxides' gaps, mostly optical ones, in HSE06, the dielectric-dependent hybrid, r²SCAN+rVV10, PBEsol and the LDA: 18 values are off by a mean 8%, 6%, 29%, 42% and 40%, or with signs −2.6%, 3.0%, −29%, −42% and −40% (mark 10%); 11 changes are off by 38%, 20%, 38%, 48% and 43% of their mean size (mark 50%); the sign is right in 10, 11, 10, 9 and 10 of 11 (mark 80%). That passes.", "A ferroelectric cell's permittivity is that of one frozen domain. So a dopant or strain that makes it more polar can lower it here, and yet raise it at room temperature, by bringing the Curie point nearer. No such permittivity has a check against measurements.", "A finer k-mesh moved a soft mode's force constant by up to 0.1 eV/Å² in rutile, anatase and SrTiO₃, which is about 3% of a permittivity of 100, and 30% of one of 1,000. Equivalent axes can differ by as much. Four cases were repeated whole on finer meshes, which moved their gaps by under 1%.", "In the first 63 repeats in Quantum ESPRESSO, with other potentials, PBEsol's 1/ε differed by a median 3%. Soft crystals differed more: KTaO₃'s permittivity was about 330 here and 2,500 there, and BaO's 109 and 75.", "A doped cell is one arrangement, and not an average over them. So the arrangement, and the cell's shape, can decide the sign of a change, and of a trend with the share.", "The learned potential slightly favours polar forms. Of the first 135 cells that were searched again from another seed, two ended lower, by 1 and 4 meV per formula unit. "], "static_permittivity_along_a_b_c": {"r²SCAN+rVV10": [45.5, 41.3, 40.2]}, "mean_static_permittivity": {"r²SCAN+rVV10": 42.3}, "soft_mode_along_a_b_c_per_cm": {"r²SCAN+rVV10": [108, 123, 116]}, "its_share_of_the_ions'_permittivity": {"r²SCAN+rVV10": [0.36, 0.12, 0.29]}, "gap_eV": {"r²SCAN+rVV10": 3.66, "HSE06": 4.68, "dielectric-dependent hybrid": 5.02}, "dielectric-dependent_hybrid's_share_of_exact_exchange": 0.205, "space_group": {"r²SCAN+rVV10": "Pm, barely polar", "PBEsol": "Pm, barely polar", "LDA": "Pm, barely polar"}, "a_b_c_A": {"r²SCAN+rVV10": [4.203, 4.206, 4.176]}, "angles_deg": {"r²SCAN+rVV10": [90.0, 90.4, 90.0]}, "volume_per_formula_unit_A3": {"r²SCAN+rVV10": 73.83}, "mean_polar_shift_of_Zr_along_a_b_c_A": {"r²SCAN+rVV10": [0.021, 0.0, 0.001]}, "polarisation_of_the_ions'_shifts_by_formal_charges_uC_per_cm2": {"r²SCAN+rVV10": 0.7}, "mean_angle_at_the_anions_that_join_octahedra_deg": {"r²SCAN+rVV10": 173.7}, "what_explains_them_in_r²SCAN+rVV10": {"by_element": {"Ba": {"mean_bond_A": 2.947, "shortest_bond_A": 2.797, "coordination": 11.5, "largest_shift_A": 0.1}, "Zr": {"mean_bond_A": 2.1, "shortest_bond_A": 1.995, "coordination": 6.0, "largest_shift_A": 0.1}, "Sc": {"mean_bond_A": 2.101, "shortest_bond_A": 2.009, "coordination": 5.8, "largest_shift_A": 0.14}, "O": {"largest_shift_A": 0.34}, "H": {"mean_bond_A": 0.979, "shortest_bond_A": 0.979, "coordination": 1.0, "largest_shift_A": 0.36}}, "framework's_bonds": {"ideal": 48, "lost": 0, "new": 0}, "valence_edge": {"over_the_mean_potential_at_the_oxygen_cores_eV": 121.86, "elements'_shares": {"O": 0.99}}, "conduction_edge": {"over_the_mean_potential_at_the_oxygen_cores_eV": 125.52, "elements'_shares": {"Zr": 0.86, "Ba": 0.06, "O": 0.05}}}, "changes": {"from": "perovskite BaZrO₃, stress-free", "1000 over the mean static permittivity": {"r²SCAN+rVV10": 3.0, "methods_agree_on_the_sign": "yes"}, "the permittivity between fields of ±1 MV/cm along the most polarisable axis": {"r²SCAN+rVV10": -3.2, "methods_agree_on_the_sign": "yes"}, "the gap, in eV": {"r²SCAN+rVV10": -0.08, "HSE06": -0.07, "dielectric-dependent hybrid": -0.05, "methods_agree_on_the_sign": "yes"}}, "r²SCAN+rVV10_structure": {"cell_A": [[8.407, 0.0, -0.027], [0.0, 8.411, 0.0], [-0.027, 0.0, 8.353]], "fractional_positions": {"Ba": "0.0048 0.9998 0.0004; 0.0054 0.9968 0.5004; 0.0048 0.5002 0.0004; 0.0054 0.5032 0.5004; 0.4969 0.0005 0.9965; 0.5007 0.9889 0.4944; 0.4969 0.4995 0.9965; 0.5007 0.5111 0.4944", "Zr": "0.2539 0.2500 0.2541; 0.2507 0.7500 0.2482; 0.2504 0.7500 0.7500; 0.7500 0.2500 0.2509; 0.7622 0.2500 0.7475; 0.7524 0.7500 0.2470; 0.7513 0.7500 0.7496", "Sc": "0.2350 0.2500 0.7561", "O": "0.2312 0.2500 0.0036; 0.0014 0.2500 0.2752; 0.2510 0.9995 0.2521; 0.2912 0.2500 0.5046; 0.9981 0.2500 0.7229; 0.2471 0.9989 0.7529; 0.2647 0.7500 0.0008; 0.0015 0.7500 0.2348; 0.2510 0.5005 0.2521; 0.2385 0.7500 0.4987; 0.9994 0.7500 0.7627; 0.2471 0.5011 0.7529; 0.7651 0.2500 0.9969; 0.5020 0.2500 0.2249; 0.7518 0.0001 0.2493; 0.7198 0.2500 0.5003; 0.4981 0.2500 0.7616; 0.7493 0.0009 0.7487; 0.7364 0.7500 0.9987; 0.5013 0.7500 0.2614; 0.7518 0.4999 0.2493; 0.7640 0.7500 0.4985; 0.5009 0.7500 0.7355; 0.7493 0.4991 0.7487", "H": "0.4664 0.2500 0.6487"}}, "run_times": ["a search with the learned potential PET-MAD (41 atoms): 203 s on 16 vCPUs (Intel Xeon).", "PBEsol relaxation in VASP, 2 runs (41 atoms): 298 to 623 s each on 32 vCPUs (Intel Xeon).", "PBEsol forces on displaced atoms in VASP, 10 runs (41 atoms): 1,203 to 2,121 s each on 32 vCPUs (AMD EPYC, Intel Xeon).", "r²SCAN+rVV10 relaxation in VASP, 2 runs (41 atoms): 1,808 to 2,044 s each on 32 vCPUs (AMD EPYC).", "PBEsol permittivity and Born charges by perturbation theory in VASP, 2 runs (41 atoms): 3,254 to 3,330 s each on 32 vCPUs (AMD EPYC).", "r²SCAN+rVV10 forces on displaced atoms in VASP, 6 runs (41 atoms): 1,053 to 1,763 s each on 32 vCPUs (AMD EPYC, Intel Xeon).", "r²SCAN+rVV10 relaxation under constant forces in VASP, 3 runs (41 atoms): 841 to 2,413 s each on 32 vCPUs (AMD EPYC, Intel Xeon).", "r²SCAN+rVV10 levels on a fine mesh in VASP (41 atoms): 1,372 s on 32 vCPUs (AMD EPYC).", "PBEsol relaxation under constant forces in VASP, 2 runs (41 atoms): 293 to 318 s each on 32 vCPUs (AMD EPYC, Intel Xeon).", "PBEsol levels on a fine mesh in VASP, 2 runs (41 atoms): 616 to 872 s each on 32 vCPUs (AMD EPYC, Intel Xeon).", "LDA relaxation in VASP (41 atoms): 592 s on 32 vCPUs (AMD EPYC).", "LDA forces on displaced atoms in VASP, 4 runs (41 atoms): 156 to 969 s each on 32 vCPUs (AMD EPYC, Intel Xeon).", "LDA permittivity and Born charges by perturbation theory in VASP (41 atoms): 1,307 s on 32 vCPUs (AMD EPYC).", "LDA relaxation under constant forces in VASP, 2 runs (41 atoms): 231 to 382 s each on 32 vCPUs (AMD EPYC, Intel Xeon).", "LDA levels on a fine mesh in VASP (41 atoms): 869 s on 32 vCPUs (AMD EPYC).", "HSE06 single point in VASP (41 atoms): 1,203 s on 32 vCPUs (AMD EPYC).", "dielectric-dependent hybrid single point in VASP (41 atoms): 764 s on 32 vCPUs (AMD EPYC)."]}